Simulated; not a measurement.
{"formula": "Na3RuCl7", "space_group": "Cm", "property": "electric field gradients and quadrupole couplings", "method": {"name": "r²SCAN+rVV10", "program": "dft", "known_error": "In our tests on 74 crystals, none a known magnet or with a U, 83 quadrupole couplings lay typically 10% from the measured ones, but small ones can be far off, and in four salts with nearly degenerate d orbitals Fe's Mössbauer splittings were mostly 1.6 to 3 times too large."}, "notes": ["The gradients are for atoms at rest. Vzz is the tensor's principal value of largest size. A coupling is the size of eQVzz/h, for the isotope's tabulated quadrupole moment Q (Stone, IAEA, INDC(NDS)-0833, 2021). A site's number counts its element's sites in the structure's order.", "The gradients are those of the magnetic state, whose order, uneven filling of the orbitals or slight distortion can give a site a gradient or an asymmetry that the structure's symmetry forbids. Where it makes a site's atoms differ, the largest is given. An NQR line leaves out the hyperfine field of that order, which would split it.", "The remaining notes are on the crystal's structure and ground state.", "Without a U, the gap in r²SCAN+rVV10 of a compound with moments on an open d shell can be several times too narrow.", "r²SCAN+rVV10 can choose the wrong magnetic order, or give one to a crystal that really has none."], "caution": "Some of these results are doubtful; see the notes after them.", "values": {"sites": {"Na1": {"Vzz_1e21_V_per_m2": -1.03, "asymmetry": 0.57, "isotope": "23Na", "quadrupole_coupling_size_MHz": 2.59, "highest_NQR_line_MHz": 1.37}, "Na2": {"Vzz_1e21_V_per_m2": 1.17, "asymmetry": 0.87, "isotope": "23Na", "quadrupole_coupling_size_MHz": 2.94, "highest_NQR_line_MHz": 1.64}, "Ru": {"Vzz_1e21_V_per_m2": 19.9, "asymmetry": 0.23, "isotope": "101Ru", "quadrupole_coupling_size_MHz": 222, "highest_NQR_line_MHz": 65.9}, "Cl1": {"Vzz_1e21_V_per_m2": -1.75, "asymmetry": 0.41, "Vzz_axis": "at 73° to its shortest bond (to Na)", "isotope": "35Cl", "quadrupole_coupling_size_MHz": 3.46, "highest_NQR_line_MHz": 1.78}, "Cl2": {"Vzz_1e21_V_per_m2": 18.6, "asymmetry": 0.31, "Vzz_axis": "towards a neighbouring Ru", "isotope": "35Cl", "quadrupole_coupling_size_MHz": 36.7, "highest_NQR_line_MHz": 18.6}, "Cl3": {"Vzz_1e21_V_per_m2": 16.0, "asymmetry": 0.07, "Vzz_axis": "towards a neighbouring Ru", "isotope": "35Cl", "quadrupole_coupling_size_MHz": 31.6, "highest_NQR_line_MHz": 15.8}, "Cl4": {"Vzz_1e21_V_per_m2": 17.1, "asymmetry": 0.11, "Vzz_axis": "towards a neighbouring Ru", "isotope": "35Cl", "quadrupole_coupling_size_MHz": 33.8, "highest_NQR_line_MHz": 16.9}, "Cl5": {"Vzz_1e21_V_per_m2": 17.5, "asymmetry": 0.1, "Vzz_axis": "towards a neighbouring Ru", "isotope": "35Cl", "quadrupole_coupling_size_MHz": 34.6, "highest_NQR_line_MHz": 17.3}}}, "structure": {"cell": {"a": 10.61, "b": 8.439, "c": 6.645, "beta": 94.86}, "sites": [["Na", "2a", 0, 0, 0], ["Na", "4b", 0.1694, 0.2725, 0.4725], ["Ru", "2a", 0.6596, 0, 0.9714], ["Cl", "2a", 0.0705, 0, 0.3891], ["Cl", "2a", 0.5307, 0, 0.2413], ["Cl", "2a", 0.795, 0, 0.7012], ["Cl", "4b", 0.0327, 0.3048, 0.8056], ["Cl", "4b", 0.2873, 0.3036, 0.1239]], "relaxed_in": "r²SCAN+rVV10", "starting_structure": "a calculated one from the Alexandria database"}, "ground_state": {"method": "r²SCAN+rVV10", "program": "dft", "energy_above_hull_meV_per_atom": 81, "magnetic_order": "antiferromagnetic", "kind_of_order_is_decided_in_this_method": false}, "notes_on_the_results": {"notes": ["By Löwdin's projections, Cl2's p orbital along the axis of Vzz holds 1.61 electrons, and the two across it 1.92 each on average; Cl4's p orbital along the axis of Vzz holds 1.63 electrons, and the two across it 1.91 each on average; Cl5's p orbital along the axis of Vzz holds 1.61 electrons, and the two across it 1.90 each on average. These counts move charge from anions to cations, so they compare only between sites with like neighbours, and to about 0.03 electron. In our tests such counts followed large changes of a gradient, but not always those of about 10%.", "Where the asymmetry is near 1, Vzz's sign and axis say little.", "The remaining notes are on the crystal's structure and ground state.", "The magnetic order is undecided, since the lowest states are too close to rank with confidence.", "The gap depends on the order: in r²SCAN+rVV10 and on the same k-points, another state, with a net moment of 2.0 μB per formula unit, has a gap that is 0.12 eV narrower.", "The ground state leaves out spin–orbit coupling, which is strong on Ru, and can change or remove the moments, and with them the order and any gap."]}, "run_times": {"this_property": ["r²SCAN+rVV10 single point with electric field gradients, 3 runs (22 atoms, 72 k-points, spin-polarised): 84 s to 1.9 min each on 16 vCPUs (Intel Xeon), summing to 4.7 min.", "r²SCAN+rVV10 single point (22 atoms, 72 k-points, spin-polarised): 98 s on 16 vCPUs (Intel Xeon).", "Together these used 1.7 vCPU-hours."]}}